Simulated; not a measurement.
{"formula": "Y4Mg3", "space_group": "I4/mmm", "property": "orbital make-up of the electronic states", "method": {"name": "r²SCAN, with Löwdin's projections of the states", "program": "our DFT code", "known_error": "In our tests on 61 crystals, our DFT code and VASP agreed within 0.05 eV on a centre and 1 point on a share nine times in ten, but another choice of orbitals often changes a share by 10 to 60% of itself, and typically moves a centre by 0.1 eV, or by 0.3 for an early metal's d and 0.7 for a metal's p."}, "notes": ["Our DFT code projects the states on free atoms' orbitals, made orthogonal by Löwdin's method, and our own script averages over energy, so counts and shares are approximate.", "A shell's centre is the mean energy of the middle 80% of its filled states, over all its element's atoms, and its marks are the means around their 10% and 90% points. Its count includes its share of the bonds, so a formally empty shell has one too.", "Energies are from the Fermi level, and states are counted down to −17 eV. A shell may have gaps between its marks, so its centre is a mean and needn't be a level. Weight in a distant band can pull a mark far out, and the centre too.", "Densities of states are of both spins, and are converged to about 5%, except beside narrow peaks and in dips. Those at the Fermi level are averaged over about 0.1 eV, so beside a steep edge they take in its tail.", "The rest of the states lies in shells that aren't named, such as most elements' outer s, or in no orbital, as between the atoms. Most metals' empty p shells aren't projected on, so their neighbours' counts and shares take in part of that weight.", "The d shell of Y is wide enough to take in part of the neighbours' states, so its weight in the filled states and at the Fermi level can be too high.", "The remaining notes are on the crystal's structure and ground state.", "r²SCAN can give a metal moments that are too large, or that the real one lacks, and can choose the wrong order."], "caution": "The crystal's structure or ground state is in some doubt; see the notes after the results.", "structure": {"cell": {"a": 3.615, "c": 31.073}, "sites": [["Y", "4e", 0, 0, 0.1493], ["Y", "4e", 0, 0, 0.4306], ["Mg", "2a", 0, 0, 0], ["Mg", "4e", 0, 0, 0.2778]], "relaxed_in": "r²SCAN", "starting_structure": "a calculated one from the Alexandria database"}, "values": {"filled_shells": {"Y 4d": {"electrons_per_atom": 2.2, "centre_eV": -1.01, "lower_mark_eV": -2.4, "upper_mark_eV": -0.3}}, "states_at_the_fermi_level_per_eV_per_atom": 0.64, "mean_states_per_eV_per_atom_in_ranges_from_the_fermi_level": {"−1.5 to 0 eV": 0.88, "−0.3 to 0 eV": 0.74, "0 to 0.3 eV": 0.73, "0 to 1.5 eV": 0.92}, "shares_at_the_fermi_level_percent": {"Y 4d": 68, "the rest": 32}, "states_at_the_fermi_level_per_eV_per_atom_of_its_element": {"Y 4d": 0.76}}, "ground_state": {"method": "r²SCAN", "program": "our DFT code", "energy_above_hull_meV_per_atom": 48, "magnetic_order": "ferromagnetic", "kind_of_order_is_decided_in_this_method": false}, "notes_on_the_results": {"notes": ["Within 1.5 eV of the Fermi level the density of states, per eV and atom and averaged over about 0.1 eV, is highest (1.48) at −0.55 eV. It stays above half of that from −0.93 to −0.12 eV. Within 1.5 eV of the Fermi level it is lowest (0.57) at the lower end of that range.", "The remaining notes are on the crystal's structure and ground state.", "The magnetic order is undecided, since the lowest states are too close to rank with confidence."]}, "run_times": {"this_property": ["Our DFT code, r²SCAN single point with density of states (7 atoms, 10×10×10 k-mesh, 18×18×18 k-mesh for the density of states, spin-polarised): 67 s on 16 vCPUs (AMD EPYC)."]}}